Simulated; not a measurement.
{"formula": "La6Mg2FeCo", "space_group": "R3m", "property": "Mössbauer parameters", "of": {"nucleus": "57Fe"}, "method": {"name": "r²SCAN", "program": "dft", "known_error": "In our tests its isomer shifts missed 37 measured ones by 0.07 mm/s on average, and its splittings were typically a quarter off, but far more in FeSi, FeP and FeSe and where d orbitals are nearly degenerate."}, "notes": ["The parameters are for atoms at rest. Velocities are for the γ ray of 14.41 keV. The splitting has the sign of eQVzz, for the excited level's tabulated quadrupole moment Q of +160 mb (Stone, IAEA, INDC(NDS)-0833, 2021).", "The isomer shift is against α-iron, at room temperature, from the density at the nucleus by a straight line that is fitted to the measured shifts of 37 sites.", "The remaining notes are on the crystal's structure and ground state.", "r²SCAN puts the magnetic metals Cr, Fe and Co too low in energy beside many of their compounds, so one that has been made can seem unstable, most of all where that element is among its competing phases."], "values": {"sites": {"Fe": {"isomer_shift_mm_per_s": -0.37, "quadrupole_splitting_mm_per_s": -0.25, "Vzz_1e21_V_per_m2": -1.53, "asymmetry": 0.01, "Vzz_axis": "along c"}}}, "structure": {"cell": {"a": 7.586, "c": 18.609}, "sites": [["La", "9b", 0.1633, 0.8367, 0], ["La", "9b", 0.1675, 0.8325, 0.499], ["Mg", "3a", 0, 0, 0.1669], ["Mg", "3a", 0, 0, 0.6672], ["Fe", "3a", 0, 0, 0.9349], ["Co", "3a", 0, 0, 0.4133]], "relaxed_in": "r²SCAN", "starting_structure": "a calculated one from the Alexandria database"}, "ground_state": {"method": "r²SCAN", "program": "dft", "energy_above_hull_meV_per_atom": 132, "magnetic_order": "none"}, "notes_on_the_results": {"notes": ["By Löwdin's projections, Fe's d orbitals hold 7.14 electrons, and dxy + dx²−y² − (dxz + dyz)/2 − dz² is −0.01, with z along the axis of Vzz. These counts move charge from anions to cations, so they compare only between sites with like neighbours, and to about 0.03 electron. A positive imbalance makes Vzz more positive, but uneven p orbitals, which aren't counted, often outweigh it.", "The remaining notes are on the crystal's structure and ground state.", "The crystal's relaxation began in space group Cm with 10 atoms in the primitive cell, and ended within 0.03 Å of the higher symmetry of space group R3m."]}, "run_times": {"this_property": ["r²SCAN single point with electric field gradients, 2 runs (10 atoms): 48 s (576 k-points) and 82 s (11×11×11 k-mesh) on 16 vCPUs (AMD EPYC).", "r²SCAN single point (10 atoms, 300 k-points): 27 s on 16 vCPUs (AMD EPYC).", "Together these used 42 vCPU-minutes."]}}